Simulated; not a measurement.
{"formula": "Cs2RbGa9", "space_group": "I-4m2", "property": "orbital make-up of the electronic states", "method": {"name": "r²SCAN, with Löwdin's projections of the states", "program": "our DFT code", "known_error": "In our tests on 61 crystals, our DFT code and VASP agreed within 0.05 eV on a centre and 1 point on a share nine times in ten, but another choice of orbitals often changes a share by 10 to 60% of itself, and typically moves a centre by 0.1 eV, or by 0.3 for an early metal's d and 0.7 for a metal's p."}, "notes": ["Our DFT code projects the states on free atoms' orbitals, made orthogonal by Löwdin's method, and our own script averages over energy, so counts and shares are approximate.", "A shell's centre is the mean energy of the middle 80% of its filled states, over all its element's atoms, and its marks are the means around their 10% and 90% points. Its count includes its share of the bonds, so a formally empty shell has one too.", "Energies are from the valence-band top, and states are counted down to −17 eV. A shell may have gaps between its marks, so its centre is a mean and needn't be a level. Weight in a distant band can pull a mark far out, and the centre too.", "The shares of the highest filled and the lowest empty state are means over any states that are degenerate with them. Those within 0.3 eV can differ, since a flatter band nearby can outweigh that state.", "The rest of the states lies in shells that aren't named, such as most elements' outer s, or in no orbital, as between the atoms. Most metals' empty p shells aren't projected on, so their neighbours' counts and shares take in part of that weight.", "The empty d shell of Cs isn't projected on, so the other atoms' shares take in part of that weight.", "These states are calculated without spin–orbit coupling, which would split Cs 5p and Rb 4p."], "caution": "The crystal's structure or ground state is in some doubt; see the notes after the results.", "structure": {"cell": {"a": 6.38, "c": 15.066}, "sites": [["Cs", "4e", 0, 0, 0.1231], ["Rb", "2c", 0, 0.5, 0.25], ["Ga", "2d", 0, 0.5, 0.75], ["Ga", "8i", 0.192, 0, 0.3599], ["Ga", "8i", 0.2914, 0, 0.5256]], "relaxed_in": "r²SCAN", "starting_structure": "a calculated one from the Open Quantum Materials Database"}, "values": {"filled_shells": {"Cs 5p": {"electrons_per_atom": 5.9, "centre_eV": -9.93, "lower_mark_eV": -10.5, "upper_mark_eV": -8.8}, "Rb 4p": {"electrons_per_atom": 6.0, "centre_eV": -12.85, "lower_mark_eV": -12.9, "upper_mark_eV": -12.6}, "Ga 4s": {"electrons_per_atom": 1.1, "centre_eV": -6.12, "lower_mark_eV": -9.8, "upper_mark_eV": -2.7}, "Ga 4p": {"electrons_per_atom": 2.2, "centre_eV": -2.99, "lower_mark_eV": -8.4, "upper_mark_eV": -0.7}}, "shares_within_0.3_eV_of_the_valence_band_top_percent": {"Ga 4p": 86, "Ga 4s": 9, "the rest": 5}, "shares_within_0.3_eV_of_the_conduction_band_bottom_percent": {"Ga 4p": 65, "Ga 4s": 25, "the rest": 10}, "shares_of_the_highest_filled_state_percent": {"Ga 4p": 89, "Ga 4s": 8, "the rest": 4}, "shares_of_the_lowest_empty_state_percent": {"Ga 4p": 47, "Ga 4s": 45, "the rest": 8}}, "ground_state": {"method": "r²SCAN", "program": "our DFT code", "energy_above_hull_meV_per_atom": 0, "magnetic_order": "none"}, "notes_on_the_results": {"notes": ["The highest energy at which Cs 5p holds most of the states is −9.34 eV, and the next band begins 0.85 eV above that. The highest energy at which Rb 4p holds most of the states is −12.74 eV, and the next band begins 2.05 eV above that.", "The remaining notes are on the crystal's structure and ground state.", "In r²SCAN, a gap as narrow as this crystal's is often half the real one, or less."]}, "run_times": {"this_property": ["Our DFT code, r²SCAN single point with density of states (12 atoms, 5×5×5 k-mesh, 10×10×10 k-mesh for the density of states): 75 s on 16 vCPUs (Intel Xeon)."]}}